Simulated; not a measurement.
{"formula": "Ti3Pt5", "space_group": "Fmmm", "property": "Bader charges", "method": {"name": "r²SCAN, with Bader's analysis of the density", "program": "our DFT code", "known_error": "In our tests on over 100 crystals, our DFT code's and VASP's mean charges of an element differed by 0.01 e in the median, and by about 0.3 e at most, in perchlorates, where our DFT code's match a calculation with all the electrons."}, "notes": ["Sites are numbered by element in the order of the structure's list, and are given only where an element's atoms differ by 0.05 e or more.", "A Bader charge is not an oxidation state: in a salt it's usually smaller, and in an alloy it also counts how the atoms share the space.", "Our own script averages the atoms' charges, and gives any maximum of the density on a bond between two like atoms of a non-metal or metalloid to those atoms.", "Electrons between the atoms, as in an electride, count as an atom's unless the density has a maximum there.", "The values leave out spin–orbit coupling.", "The remaining notes are on the crystal's structure and ground state.", "r²SCAN can give a metal moments that are too large, or that the real one lacks, and can choose the wrong order."], "caution": "The crystal's structure or ground state is in some doubt; see the notes after the results.", "values": {"mean_charges_e": {"Ti": 1.52, "Pt": -0.91}, "charges_of_unlike_sites_e": {"Ti1": 1.57, "Ti2": 1.49, "Pt1": -0.61, "Pt2": -0.99}, "mean_basin_volumes_Å3": {"Ti": 9.5, "Pt": 18.8}}, "structure": {"cell": {"a": 5.556, "b": 7.81, "c": 11.26}, "sites": [["Ti", "4a", 0, 0, 0], ["Ti", "8i", 0, 0, 0.2637], ["Pt", "4b", 0, 0, 0.5], ["Pt", "16j", 0.25, 0.25, 0.1273]], "relaxed_in": "r²SCAN", "starting_structure": "a calculated one from the Alexandria database"}, "ground_state": {"method": "r²SCAN", "program": "our DFT code", "energy_above_hull_meV_per_atom": 68, "magnetic_order": "antiferromagnetic", "kind_of_order_is_decided_in_this_method": false}, "notes_on_the_results": {"notes": ["The remaining notes are on the crystal's structure and ground state.", "The crystal lies 68 meV per atom above another structure of this formula, a measured one (COD 1522192) in space group Ibam.", "The magnetic order is undecided, since the lowest states are too close to rank with confidence."]}, "run_times": {"this_property": ["Our DFT code, r²SCAN single point with Bader charges (16 atoms, 540 k-points, spin-polarised): 69 s on 16 vCPUs (AMD EPYC)."]}}